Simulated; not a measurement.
{"formula": "MgIn2Al", "space_group": "P4mm", "property": "relaxed structure and formation energy", "method": {"name": "r²SCAN", "program": "dft", "known_error": "On alloys and other crystals with few anions or none in our tests, it missed measured formation enthalpies by 0.05 eV per atom and volumes by 1.5% on average. Its competing phases and elements may have used any of our builds. Put on one zero, their energies agreed within 0.13 meV per atom in nine of ten, but about one magnetic run in fifty ended in another state."}, "notes": ["A learned potential took the relaxation's first steps, and DFT finished it. No distortion of lower symmetry was looked for, except any that an order of spins or orbitals brings, so the crystal may be unstable against one.", "The hull is built from a list of measured and predicted phases of these elements, in the same method. Most of those were relaxed by a learned potential and then loosely by DFT, which in a few left the potential's cell as it was.", "The states at the Fermi level are averaged over about 0.1 eV.", "A label such as In1 counts that element's sites, in the structure's order.", "The formation energy is relative to hcp Mg, tetragonal In and fcc Al.", "Our list of phases has no other structure of this formula, so none was compared."], "structure": {"cell": {"a": 3.209, "c": 8.656}, "sites": [["Mg", "1a", 0, 0, 0], ["In", "1a", 0, 0, 0.4597], ["In", "1b", 0.5, 0.5, 0.7458], ["Al", "1b", 0.5, 0.5, 0.2209]], "relaxed_in": "r²SCAN", "before_relaxation": {"source": "a calculated one from the Alexandria database", "space_group": "P4mm", "cell": {"a": 3.13, "c": 9.394}, "sites": [["Mg", "1a", 0, 0, 0], ["In", "1a", 0, 0, 0.4693], ["In", "1b", 0.5, 0.5, 0.7531], ["Al", "1b", 0.5, 0.5, 0.2155]]}}, "values": {"formation_energy_eV_per_atom": 0.044, "energy_above_hull_meV_per_atom": 123, "cohesive_energy_eV_per_atom": 2.48, "band_gap_eV": 0.0, "states_at_fermi_level_per_eV_per_atom": 0.4, "unenhanced_sommerfeld_coefficient_mJ_per_K2_per_mol_of_atoms": 0.95, "density_g_per_cm3": 5.23, "volume_Å3_per_atom": 22.29, "magnetic_order": "none", "dimensions_of_bonding": 3, "is_polar": true, "nearest_neighbours_Å": {"Mg–Al": 2.97, "In–Al": 3.07, "Mg–In": 3.16}, "neighbours": {"Mg": "4 Al at 2.97 Å, 4 In at 3.16 Å and 4 Mg at 3.21 Å [cuboctahedron]", "In1": "4 Al at 3.07 Å and 8 In (4 at 3.21 and 4 at 3.36 Å) [cuboctahedron]", "In2": "4 Mg at 3.16 Å and 8 In (4 at 3.21 and 4 at 3.36 Å) [cuboctahedron]", "Al": "4 Mg at 2.97 Å, 4 In at 3.07 Å and 4 Al at 3.21 Å [cuboctahedron]"}, "lowest_mixture_of_other_formulas": [{"formula": "Mg2In5", "space_group": "P4/mbm", "share_of_atoms": 0.5, "formation_energy_eV_per_atom": -0.096, "structure_is_by_analogy": true}, {"formula": "Mg3In4", "space_group": "Cmmm", "share_of_atoms": 0.25, "formation_energy_eV_per_atom": -0.123, "structure_is_by_analogy": true}, {"formula": "Al", "share_of_atoms": 0.25}], "energy_above_that_mixture_meV_per_atom": 123}, "notes_on_the_results": {"notes": ["No lower state came from starting with parallel or opposed spins."]}, "run_times": {"relaxation_and_ground_state": ["The learned potential PET-MAD, first guess at the structure, which DFT may not use (4 atoms): 17 s on 4 vCPUs (AMD EPYC).", "r²SCAN single point, 10 runs: from 8 s (4 atoms, 100 k-points, spin-polarised) to 31 s (8 atoms, 200 k-points, spin-polarised, light settings) on 4 vCPUs (Intel Xeon), summing to 2.8 min.", "r²SCAN relaxation (4 atoms, 432 k-points, 11 steps): 34 s on 4 vCPUs (Intel Xeon).", "r²SCAN relaxation (4 atoms, 2,420 k-points, 5 steps): 16 s on 16 vCPUs (Intel Xeon).", "r²SCAN single point with band energies (4 atoms, 486 k-points, bands at 234 k-points): 26 s on 4 vCPUs (Intel Xeon).", "Together these used 20 vCPU-minutes."]}}